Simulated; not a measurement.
{"material": "amorphous Si₉₁N₉ at 2.327 g/cm³", "family": "covalent amorphous films", "design": {"base": "Si", "second": "N", "second_percent": 9, "third": null, "third_percent": 0, "fourth": null, "fourth_percent": 0, "packing": 97}, "nominal_atomic_percent": {"N": 9.0, "Si": 91.0}, "method": "One cell of this glass, which learned potentials quenched from the melt and DFT then relaxed. One cell's values scatter about the glass's. Springs hindered gas molecules from forming while it was hot, and where there is Si they also hinder any O from bonding to C or H. The density is an input. So fast a quench leaves far more dangling bonds than a real film has, and the composition may really crystallise or unmix. VASP then calculated the cells in r²SCAN+rVV10 at one k-point, without spin. A cell counts as relaxed if no force is over 0.15 eV/Å. A learned potential proposes how the ions follow a strain or a field, and directions in which it slides are pinned. That can leave one cell's modulus a fifth too high. The moduli are Voigt's averages, an upper bound. Neighbours are counted within 0.4 Å of the sum of their covalent radii but not across four-membered rings, and their means are over the atoms other than hydrogen. The mean bond length averages each kind of bond's median, and leaves out bonds to hydrogen. The formation energy is from the elements' crystals and molecules, whose runs had their own cutoff and k-meshes, with no correction. The electrons' responses are plain r²SCAN's. The spectrum is of independent electrons on a finer mesh, with the empty bands raised by HSE06's shift. The index is at 633 nm, from ε∞ in a finite field, with that spectrum's dispersion. A defect's absorption can pull a cell's index below √ε∞.", "check_against_measurements": {"summary": "Against measurements on deposited films, at their measured densities, this method's mean error, and its root-mean-square error in a change, were: Young's modulus 15% high and 31% (9 cases, and 4 with no value); index 31% high and 76% (10 cases, and 7 with no value); dielectric constant κ 4% low and 23% (13 cases, and 1 with no value). Over amorphous materials of all sorts, they were 1% high and 2% for 50 bond lengths, and 1% high and 13% for 53 coordination numbers. The index did no better than predicting no change. No formation energy or thermal conductivity was compared.", "properties": {"Young's modulus": {"bar": "missed, with an error in a change of 31%, against a bar of 22% and 143% for predicting no change", "least_change_taken_as_resolved": "37%"}, "dielectric constant κ": {"bar": "missed, with an error in a change of 23%, against a bar of 15% and 40% for predicting no change", "least_change_taken_as_resolved": "27%"}, "mean bond length": {"bar": "missed, with an error in a change of 2.7% among films, against a bar of 2% and 22% for predicting no change", "least_change_taken_as_resolved": "4%"}, "mean coordination number": {"bar": "missed, with an error in a change of 13% (15% among films), against a bar of 10% and 69% for predicting no change", "least_change_taken_as_resolved": "17%"}}, "failed": {"refractive index": "an error in a change of 76%, against a bar of 3.5% and 18% for predicting no change"}}, "atoms_in_the_cell": {"N": 8, "Si": 90}, "density_g_per_cm3": 2.327, "youngs_modulus_gpa": 119.726, "mean_coordination": 3.939, "mean_bond_length_angstrom": 2.3, "formation_energy_ev_per_atom": 0.137, "pressure_gpa": -1.302, "bulk_modulus_gpa": 77.158, "shear_modulus_gpa": 48.223, "hse06_gap_between_levels_at_gamma_ev": 0.256, "failures": ["It gave no response to a field. Its gap in r²SCAN is under 0.25 eV, which is too narrow for a finite field."], "structure_from_the_learned_potential": {"cubic_cell_side_angstrom": 12.35, "positions_angstrom": {"N": [[11.584, 5.57, 11.294], [10.818, 2.868, 10.514], [2.842, 6.69, 3.564], [12.053, 4.878, 8.617], [7.611, 0.605, 8.043], [1.233, 6.183, 0.994], [3.397, 4.613, 1.67], [8.717, 3.265, 3.144]], "Si": [[4.03, 0.307, 1.024], [11.712, 1.113, 4.842], [10.966, 4.567, 9.973], [1.1, 1.294, 7.863], [2.635, 2.31, 6.305], [12.242, 6.098, 4.943], [6.188, 5.133, 4.616], [2.764, 4.387, 7.454], [9.06, 0.317, 7.069], [4.773, 0.109, 9.333], [6.502, 8.381, 2.885], [8.265, 0.62, 4.897], [1.172, 7.773, 0.278], [6.3, 3.676, 1.011], [4.953, 8.953, 4.512], [10.972, 10.419, 0.55], [5.256, 7.609, 0.97], [0.379, 4.919, 0.089], [2.212, 7.077, 10.189], [11.14, 7.797, 3.579], [9.626, 2.425, 4.396], [11.203, 11.705, 10.859], [4.688, 5.347, 0.739], [0.071, 9.119, 1.939], [7.914, 10.831, 10.897], [1.411, 2.177, 4.258], [1.303, 10.895, 2.931], [3.373, 8.119, 8.382], [7.009, 8.955, 7.604], [5.427, 2.241, 9.988], [2.649, 12.004, 10.214], [11.769, 10.498, 8.861], [1.979, 1.286, 2.018], [8.116, 3.846, 7.774], [1.789, 9.685, 5.11], [11.35, 5.381, 7.044], [8.7, 9.679, 0.377], [2.159, 5.572, 2.406], [3.296, 8.919, 0.936], [7.348, 10.429, 2.215], [12.198, 11.068, 4.789], [4.083, 5.611, 10.719], [1.851, 7.297, 4.944], [12.076, 1.426, 1.165], [10.167, 9.668, 4.905], [0.622, 4.291, 3.59], [7.63, 2.022, 9.116], [10.022, 3.572, 6.434], [9.177, 0.239, 11.825], [5.616, 10.655, 10.542], [9.149, 2.357, 10.88], [3.736, 10.819, 11.958], [9.522, 4.25, 1.934], [8.941, 5.527, 9.171], [6.046, 4.089, 6.781], [5.918, 7.129, 11.098], [5.444, 10.356, 6.452], [6.934, 3.292, 3.217], [5.478, 8.587, 9.337], [8.277, 4.04, 12.277], [5.038, 1.97, 6.136], [11.14, 1.62, 7.083], [3.567, 10.116, 3.039], [5.358, 11.806, 2.707], [2.954, 3.154, 0.81], [7.978, 6.095, 11.199], [8.54, 8.069, 5.997], [10.758, 8.427, 9.387], [7.774, 6.834, 4.105], [5.986, 0.196, 7.363], [10.102, 10.63, 7.251], [1.637, 1.763, 10.127], [3.293, 6.511, 6.652], [8.777, 9.749, 8.986], [1.541, 11.342, 8.301], [9.086, 11.313, 3.491], [6.109, 1.263, 4.157], [4.662, 4.186, 8.803], [9.229, 7.435, 0.308], [3.088, 10.09, 7.053], [11.304, 7.313, 11.47], [10.269, 12.309, 1.634], [4.322, 6.648, 4.566], [1.343, 5.117, 9.125], [11.725, 3.628, 1.754], [4.921, 2.176, 12.301], [2.076, 3.869, 11.029], [9.91, 7.057, 7.673], [9.466, 6.54, 2.482], [11.932, 1.612, 11.135]]}}, "structure_relaxed_by_dft": {"cubic_cell_side_angstrom": 12.35, "positions_angstrom": {"N": [[11.563, 5.573, 11.305], [10.818, 2.87, 10.519], [2.84, 6.678, 3.602], [12.043, 4.916, 8.626], [7.594, 0.599, 8.035], [1.253, 6.161, 1.005], [3.425, 4.59, 1.716], [8.72, 3.233, 3.1]], "Si": [[4.074, 0.308, 1.029], [11.727, 1.101, 4.861], [10.95, 4.572, 9.976], [1.084, 1.284, 7.872], [2.624, 2.345, 6.315], [12.207, 6.084, 4.92], [6.174, 5.129, 4.593], [2.748, 4.421, 7.488], [9.048, 0.3, 7.063], [4.763, 0.105, 9.319], [6.539, 8.367, 2.905], [8.28, 0.616, 4.889], [1.249, 7.756, 0.247], [6.296, 3.669, 0.998], [5.006, 8.947, 4.536], [10.924, 10.403, 0.545], [5.261, 7.612, 1.013], [0.375, 4.917, 0.101], [2.252, 7.089, 10.227], [11.098, 7.788, 3.539], [9.644, 2.42, 4.372], [11.254, 11.674, 10.886], [4.695, 5.359, 0.775], [0.053, 9.101, 1.867], [7.939, 10.857, 10.849], [1.407, 2.178, 4.26], [1.275, 10.904, 2.826], [3.373, 8.161, 8.4], [6.989, 8.939, 7.586], [5.419, 2.245, 9.969], [2.656, 12.014, 10.238], [11.798, 10.494, 8.859], [1.985, 1.227, 2.031], [8.119, 3.84, 7.757], [1.803, 9.71, 5.092], [11.339, 5.389, 7.038], [8.655, 9.688, 0.341], [2.172, 5.567, 2.423], [3.318, 8.953, 1.0], [7.339, 10.42, 2.198], [12.22, 11.063, 4.709], [4.076, 5.582, 10.757], [1.812, 7.302, 4.958], [12.089, 1.417, 1.171], [10.2, 9.681, 4.901], [0.619, 4.288, 3.585], [7.631, 2.028, 9.11], [10.037, 3.562, 6.424], [9.209, 0.243, 11.811], [5.633, 10.684, 10.536], [9.143, 2.359, 10.87], [3.765, 10.827, 11.972], [9.517, 4.251, 1.901], [8.926, 5.53, 9.158], [6.042, 4.11, 6.775], [5.906, 7.127, 11.12], [5.46, 10.368, 6.458], [6.932, 3.283, 3.203], [5.492, 8.589, 9.349], [8.269, 4.036, 12.261], [5.03, 1.998, 6.144], [11.122, 1.61, 7.09], [3.563, 10.109, 3.125], [5.356, 11.794, 2.732], [2.958, 3.14, 0.849], [7.961, 6.081, 11.181], [8.528, 8.03, 6.014], [10.738, 8.445, 9.381], [7.791, 6.806, 4.112], [5.97, 0.21, 7.348], [10.138, 10.644, 7.24], [1.628, 1.763, 10.133], [3.261, 6.544, 6.682], [8.773, 9.762, 8.934], [1.563, 11.339, 8.316], [9.063, 11.293, 3.49], [6.113, 1.264, 4.169], [4.672, 4.205, 8.807], [9.203, 7.452, 0.275], [3.099, 10.106, 7.051], [11.292, 7.322, 11.452], [10.255, 12.316, 1.639], [4.325, 6.662, 4.617], [1.33, 5.147, 9.161], [11.724, 3.619, 1.758], [4.925, 2.166, 12.287], [2.066, 3.859, 11.05], [9.91, 7.064, 7.684], [9.435, 6.541, 2.439], [11.931, 1.598, 11.143]]}}, "run_times": ["melt and quenches on learned NEPs in LAMMPS, and an anneal on PET-MAD-S 1.6, 6 runs (97 to 104 atoms): 4,532 to 6,489 s each on 4 vCPUs (AMD EPYC, Intel Xeon).", "r²SCAN+rVV10 relaxation in VASP, 6 runs (97 to 104 atoms): 517 to 2,589 s each on 16 vCPUs (AMD EPYC).", "r²SCAN response to a field in VASP, with no result, 2 runs: 70 to 86 s each on 16 vCPUs (AMD EPYC, Intel Xeon).", "r²SCAN+rVV10 elastic constants in VASP, 6 runs (97 to 104 atoms): 830 to 1,962 s each on 16 vCPUs (AMD EPYC).", "HSE06 levels in VASP, 4 runs (98 to 104 atoms): 149 to 842 s each on 16 vCPUs (AMD EPYC, Intel Xeon).", "r²SCAN optical spectrum in VASP, 4 runs (98 to 104 atoms): 864 to 1,171 s each on 16 vCPUs (AMD EPYC, Intel Xeon).", "r²SCAN response to a field in VASP, 2 runs (98 to 103 atoms): 1,573 to 3,395 s each on 16 vCPUs (AMD EPYC, Intel Xeon).", "r²SCAN+rVV10 force constants in VASP, 2 runs (98 to 103 atoms): 938 to 1,057 s each on 16 vCPUs (AMD EPYC)."]}